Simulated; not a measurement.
{"formula": "PtAg4Au", "space_group": "C2/m", "property": "Mössbauer parameters", "of": {"nucleus": "197Au"}, "method": {"name": "r²SCAN", "program": "dft", "known_error": "Those of linear gold(I) were 11 to 38% too small, and those of square-planar gold(III) up to 1.9 mm/s off, most of all where the measured one is near zero."}, "notes": ["Spin–orbit coupling is left out, which can move the gradients at and beside Pt and Au. In our tests it moved some heavy elements' by next to nothing, and Bi's in Bi₂Se₃ by over half."], "values": {"sites": {"Au": {"isomer_shift_mm_per_s": null, "quadrupole_splitting_mm_per_s": -1.42, "Vzz_1e21_V_per_m2": -13.4, "asymmetry": 0.13, "Vzz_axis": "along c (towards a neighbouring Pt)"}}}, "structure": {"cell": {"a": 9.009, "b": 4.145, "c": 5.694, "beta": 107.66}, "sites": [["Pt", "2a", 0, 0, 0], ["Ag", "4i", 0.3326, 0, 0.1641], ["Ag", "4i", 0.3359, 0, 0.6705], ["Au", "2c", 0, 0, 0.5]], "relaxed_in": "r²SCAN", "starting_structure": "a calculated one from the Alexandria database"}, "ground_state": {"method": "r²SCAN", "program": "dft", "energy_above_hull_meV_per_atom": 17, "magnetic_order": "none"}, "notes_on_the_results": {"notes": ["The parameters are for atoms at rest. Velocities are for the γ ray of 77.3 keV. The splitting has the sign of eQVzz, for the ground level's tabulated quadrupole moment Q of +547 mb (Stone, IAEA, INDC(NDS)-0833, 2021).", "At Au the isomer shift comes out as +1.29 mm/s.", "By Löwdin's projections in the DFT code, Au's d orbitals hold 9.78 electrons, and dxy + dx²−y² − (dxz + dyz)/2 − dz² is +0.03, with z along the axis of Vzz. These counts move charge from anions to cations, so they compare only between sites with like neighbours, and to about 0.03 electron. A positive imbalance makes Vzz more positive, but uneven p orbitals, which aren't counted, often outweigh it.", "The isomer shift is against a source in Pt, from the density at the nucleus by a straight line that is fitted to the measured shifts of 12 sites. It misses those by nearly a fifth of their range, so the shift isn't given as a value."]}, "run_times": {"this_property": ["r²SCAN single point with electric field gradients (6 atoms, 4,320 k-points): 84 s on 16 vCPUs (Intel Xeon).", "r²SCAN single point with electric field gradients on a coarser k-mesh as a check (6 atoms, 1,944 k-points): 2.6 min on 4 vCPUs (Intel Xeon).", "r²SCAN single point (6 atoms, 972 k-points): 41 s on 4 vCPUs (AMD EPYC).", "Together these used 36 vCPU-minutes."]}}